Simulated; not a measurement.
{"formula": "Ti3PdIn2", "space_group": "P4/mmm", "property": "plasma frequency and Fermi velocity", "method": {"name": "r²SCAN", "program": "The DFT code and BoltzTraP2 26.3.1", "known_error": "In our tests on 28 metals, its plasma frequencies missed the measured ones by 13% in the median and were mostly too high, most of all in the magnets Fe and FeSn, at 1.7 and 2.6 times the measured."}, "notes": ["BoltzTraP2 interpolated the bands from 288 irreducible k-points. The sums over the Fermi surface are at 300 K, without spin–orbit coupling. The plasma frequency is Drude's, unscreened. All electrons are taken to have one mean free path λ, which isn't calculated. Correlations that make electrons heavier are left out.", "These are the figures of the magnetic order that is given, and can change much with that order.", "The remaining notes are on the crystal's structure and ground state.", "r²SCAN can give a metal moments that are too large, or that the real one lacks, and can choose the wrong order."], "values": {"plasma_frequency_eV": 3.12, "rms_fermi_velocity_1e5_m_per_s": 3.8, "resistivity_times_mean_free_path_1e-16_ohm_m2": 20.4, "lowest_plasma_frequency_eV": 1.72, "highest_plasma_frequency_eV": 3.62, "resistivity_times_mean_free_path_along_best_axis_1e-16_ohm_m2": 14.9, "resistivity_times_mean_free_path_along_worst_axis_1e-16_ohm_m2": 75.8}, "structure": {"cell": {"a": 2.945, "c": 12.474}, "sites": [["Ti", "1a", 0, 0, 0], ["Ti", "2g", 0, 0, 0.3539], ["Pd", "1d", 0.5, 0.5, 0.5], ["In", "2h", 0.5, 0.5, 0.1764]], "relaxed_in": "r²SCAN", "starting_structure": "a calculated one from the Alexandria database"}, "ground_state": {"method": "r²SCAN", "program": "dft", "energy_above_hull_meV_per_atom": 19, "magnetic_order": "antiferromagnetic"}, "notes_on_the_results": {"notes": ["The plasma frequency is 3.62 eV in the ab plane and 1.72 along c, with a root mean square of 3.12. On their own k-mesh, these sums have 0.47 states per eV and atom at the Fermi level.", "The resistivity times λ is 14.9 × 10⁻¹⁶ Ω m² in the ab plane and 75.8 along c, with a harmonic mean of 20.4."]}, "run_times": {"this_property": ["r²SCAN single point with band energies, 5 runs (12 atoms, 392 k-points, spin-polarised): from 26 s (bands at 55 k-points) to 58 s (bands at 320 k-points) on 16 vCPUs (AMD EPYC), summing to 3.7 min.", "BoltzTraP2, band interpolation and Boltzmann transport, 3 runs (12 atoms, 16 bands): from 6 s (55 irreducible k-points) to 6 s (288 irreducible k-points) on 4 vCPUs (AMD EPYC), summing to 18 s.", "Together these used 60 vCPU-minutes."]}}